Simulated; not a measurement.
{"formula": "Y2Rh3Al5", "space_group": "Cmc2_1", "property": "electric field gradients and quadrupole couplings", "method": {"name": "r²SCAN", "program": "dft", "known_error": "In our tests on 74 crystals, 83 quadrupole couplings of various elements lay typically 10% from the measured ones, and within 25% four times in five, though small ones can be far off."}, "notes": ["The gradients are for atoms at rest. Vzz is the tensor's principal value of largest size. A coupling is the size of eQVzz/h, for the isotope's tabulated quadrupole moment Q (Stone, IAEA, INDC(NDS)-0833, 2021). A site's number counts its element's sites in the structure's order."], "caution": "Some of these results are doubtful; see the notes after them.", "structure": {"cell": {"a": 4.237, "b": 24.727, "c": 6.751}, "sites": [["Y", "4a", 0, 0.0236, 0], ["Y", "4a", 0, 0.3248, 0.0705], ["Rh", "4a", 0, 0.1091, 0.755], ["Rh", "4a", 0, 0.2708, 0.5905], ["Rh", "4a", 0, 0.4513, 0.7867], ["Al", "4a", 0, 0.0988, 0.3774], ["Al", "4a", 0, 0.2067, 0.8911], ["Al", "4a", 0, 0.2134, 0.2831], ["Al", "4a", 0, 0.3707, 0.5358], ["Al", "4a", 0, 0.4447, 0.1685]], "relaxed_in": "r²SCAN", "starting_structure": "a calculated one from the Alexandria database"}, "values": {"sites": {"Y1": {"Vzz_1e21_V_per_m2": 4.21, "asymmetry": 0.68}, "Y2": {"Vzz_1e21_V_per_m2": 7.55, "asymmetry": 0.31}, "Rh1": {"Vzz_1e21_V_per_m2": 11.0, "asymmetry": 0.16}, "Rh2": {"Vzz_1e21_V_per_m2": -4.56, "asymmetry": 0.76}, "Rh3": {"Vzz_1e21_V_per_m2": -6.34, "asymmetry": 0.82}, "Al1": {"Vzz_1e21_V_per_m2": 2.43, "asymmetry": 0.72, "Vzz_axis": "at 84° to its shortest bond (to Rh)", "isotope": "27Al", "quadrupole_coupling_size_MHz": 8.62, "highest_NQR_line_MHz": 2.39}, "Al2": {"Vzz_1e21_V_per_m2": 1.43, "asymmetry": 0.91, "Vzz_axis": "at 25° to its shortest bond (to Rh)", "isotope": "27Al", "quadrupole_coupling_size_MHz": 5.06, "highest_NQR_line_MHz": 1.36}, "Al3": {"Vzz_1e21_V_per_m2": 2.32, "asymmetry": 0.16, "Vzz_axis": "at 51° to its shortest bond (to Rh)", "isotope": "27Al", "quadrupole_coupling_size_MHz": 8.24, "highest_NQR_line_MHz": 2.46}, "Al4": {"Vzz_1e21_V_per_m2": -2.88, "asymmetry": 0.42, "Vzz_axis": "at 18° to its shortest bond (to Rh)", "isotope": "27Al", "quadrupole_coupling_size_MHz": 10.2, "highest_NQR_line_MHz": 2.96}, "Al5": {"Vzz_1e21_V_per_m2": 1.5, "asymmetry": 0.2, "Vzz_axis": "along c (towards a neighbouring Rh)", "isotope": "27Al", "quadrupole_coupling_size_MHz": 5.32, "highest_NQR_line_MHz": 1.58}}}, "ground_state": {"method": "r²SCAN", "program": "dft", "energy_above_hull_meV_per_atom": 104, "magnetic_order": "none"}, "notes_on_the_results": {"notes": ["By Löwdin's projections, Al1's p orbital along the axis of Vzz holds 0.62 electrons, and the two across it 0.76 each on average; Al3's p orbital along the axis of Vzz holds 0.68 electrons, and the two across it 0.77 each on average; Al4's p orbital along the axis of Vzz holds 0.76 electrons, and the two across it 0.65 each on average. These counts move charge from anions to cations, so they compare only between sites with like neighbours, and to about 0.03 electron. In our tests an imbalance of under 0.2 electron followed the gradient poorly.", "At Y1, Y2, Rh1, Rh2 and Rh3, a coarser mesh of k-points may change the gradient by up to a quarter, or by 0.04 × 10²¹ V/m² where it is small.", "Where the asymmetry is near 1, Vzz's sign and axis say little."]}, "run_times": {"this_property": ["r²SCAN single point with electric field gradients, 2 runs (20 atoms): 30 s (336 k-points) and 51 s (560 k-points) on 16 vCPUs (Intel Xeon).", "r²SCAN single point (20 atoms, 336 k-points): 70 s on 16 vCPUs (Intel Xeon).", "Together these used 40 vCPU-minutes."]}}